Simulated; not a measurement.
{"formula": "BaPd", "space_group": "Cmcm", "property": "shifts of the vibrations at Γ with pressure", "method": {"name": "harmonic modes at Γ, from force constants by perturbation theory in r²SCAN, in cells with 2% less and more volume, with the shape and atoms relaxed", "program": "The DFT code, with our own scripts for the modes and their slopes", "known_error": "In our only test on a metal, Sb, the slope was nearly twice the measured one, while in 14 insulators without moments, half of 62 measured slopes, all under 10 cm⁻¹ per GPa, were met within 0.4."}, "notes": ["A Grüneisen parameter is −d ln ν/d ln V, and a slope is that times the frequency over the bulk modulus, both at zero pressure and 0 K.", "In our tests, two codes' Grüneisen parameters differed by up to 0.15 for lines above 170 cm⁻¹, and mostly by up to 0.4 for those from 90 to 150, and none under 90 was compared. For a line near 90 cm⁻¹ that pressure softens fast, they were −5.9 and −4.4.", "In our tests on 20 non-magnetic metals in r²SCAN, 1.5 times the k-points along each axis changed the highest line's Grüneisen parameter by 3% or less in 18, and by 10 and 14% in the other two.", "The k-points can move a metal's low modes far: in our tests a denser mesh raised one by half in one metal, and made a large imaginary one real in another.", "The remaining notes are on the crystal's structure and ground state.", "A real form can lie above another if it is made at high pressure or temperature. DFT can also misrank two forms, as r²SCAN puts rutile above anatase, and hcp Co above bcc."], "caution": "Some of these results are doubtful; see the notes after them.", "structure": {"cell": {"a": 4.426, "b": 11.829, "c": 4.679}, "sites": [["Ba", "4c", 0, 0.1376, 0.25], ["Pd", "4c", 0, 0.431, 0.25]], "relaxed_in": "r²SCAN", "starting_structure": "a calculated one from the Materials Project"}, "values": {"highest_mode_slope_cm-1_per_GPa": 4.4, "highest_mode_gruneisen_parameter": 1.3, "least_gruneisen_parameter_of_modes_from_50_cm-1": 0.2, "modes": [{"frequency_cm-1": 63, "symmetry": "B1g", "allowed_in": "Raman", "gruneisen_parameter": 0.2, "slope_cm-1_per_GPa": 0.5, "kinetic_energy_and_motion": "Pd 70%, Ba 30%"}, {"frequency_cm-1": 66, "symmetry": "B1u", "allowed_in": "infrared", "gruneisen_parameter": 1.9, "slope_cm-1_per_GPa": 3.7, "kinetic_energy_and_motion": "Pd 56%, Ba 44%"}, {"frequency_cm-1": 71, "symmetry": "B3g", "allowed_in": "Raman", "gruneisen_parameter": 0.5, "slope_cm-1_per_GPa": 1.1, "kinetic_energy_and_motion": "Ba 85%, Pd 15%"}, {"frequency_cm-1": 74, "symmetry": "B2u", "allowed_in": "infrared", "gruneisen_parameter": 2.0, "slope_cm-1_per_GPa": 4.4, "kinetic_energy_and_motion": "Pd 56%, Ba 44%"}, {"frequency_cm-1": 78, "symmetry": "B1g", "allowed_in": "Raman", "gruneisen_parameter": 1.6, "slope_cm-1_per_GPa": 3.9, "kinetic_energy_and_motion": "Ba 70%, Pd 30%"}, {"frequency_cm-1": 78, "symmetry": "Ag", "allowed_in": "Raman", "gruneisen_parameter": 1.1, "slope_cm-1_per_GPa": 2.6, "kinetic_energy_and_motion": "Pd 88%"}, {"frequency_cm-1": 86, "symmetry": "B3u", "allowed_in": "infrared", "gruneisen_parameter": 1.6, "slope_cm-1_per_GPa": 4.1, "kinetic_energy_and_motion": "Pd 56%, Ba 44%"}, {"frequency_cm-1": 105, "symmetry": "Ag", "allowed_in": "Raman", "gruneisen_parameter": 1.3, "slope_cm-1_per_GPa": 4.2, "kinetic_energy_and_motion": "Ba 88%"}, {"frequency_cm-1": 112, "symmetry": "B3g", "allowed_in": "Raman", "gruneisen_parameter": 1.3, "slope_cm-1_per_GPa": 4.4, "kinetic_energy_and_motion": "Pd 85%, Ba 15%"}], "bulk_modulus_GPa": 33, "percent_change_of_axes_for_1_percent_of_volume": {"a": 0.3, "b": 0.43, "c": 0.27}}, "ground_state": {"method": "r²SCAN", "program": "dft", "energy_above_hull_meV_per_atom": 9, "magnetic_order": "none"}, "notes_on_the_results": {"notes": ["If it's really a metal, free electrons largely hide the infrared lines.", "A separate calculation of its harmonic spectrum, by frozen waves, found no imaginary mode at its own wavevectors.", "The remaining notes are on the crystal's structure and ground state.", "The crystal lies 9 meV per atom above another structure of this formula, one from the Materials Project in space group P6_3/mmc."]}, "run_times": {"this_property": ["r²SCAN relaxation in a fixed cell, 6 runs (4 atoms, 1,728 k-points): from 13 s (1 step) to 23 s (4 steps) on 16 vCPUs (AMD EPYC), summing to 1.9 min.", "r²SCAN DFPT Γ-point phonons with their ground state, 3 runs (4 atoms, 1,600 k-points): 3.6 to 4.2 min each on 16 vCPUs (AMD EPYC), summing to 12 min.", "Together these used 3.7 vCPU-hours."]}}